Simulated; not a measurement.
{"material": "amorphous Zn₄₆Mg₂₈Hf₂₁In₅ oxide", "nominal_atomic_percent": {"Hf": 9.4, "In": 2.24, "Mg": 12.53, "O": 55.26, "Zn": 20.58}, "how_its_cells_were_made": "The learned potential PET-MAD-S 1.6 cooled 6 melts of about 100 atoms (starting temperature 3500 to 4300 K) at 78 to 95 K/ps, with its pressure corrected to DFT's, to 45% of their starting temperature, and then to 300 K in a few ps. VASP, in r²SCAN+rVV10 without spin, then relaxed each glass's atoms and volume at 0 K. Springs kept the hot anions from pairing. So fast a quench leaves more disorder than a real glass has, and the composition may really crystallise or unmix.", "cell": "Number 2 of 6. One cell's values scatter about the glass's.", "atoms_in_the_cell": {"Hf": 9, "In": 2, "Mg": 13, "O": 55, "Zn": 21}, "structure": {"method": "A learned potential's quench, last relaxed in r²SCAN+rVV10 by our DFT code.", "cubic_cell_side_angstrom": 10.753, "positions_angstrom": {"Hf": [[9.6, 1.29, 2.23], [5.8, 1.39, 1.55], [2.67, 5.01, 9.18], [8.47, 7.7, 7.6], [10.51, 10.36, 5.48], [1.87, 6.35, 2.12], [5.55, 10.31, 9.4], [10.11, 8.93, 2.22], [2.58, 8.53, 4.51]], "In": [[2.04, 0.9, 2.9], [8.72, 9.46, 10.2]], "Mg": [[3.46, 3.05, 4.07], [0.07, 6.95, 5.18], [8.14, 8.28, 4.52], [10.68, 1.41, 8.25], [0.55, 7.23, 10.07], [7.47, 0.55, 4.53], [3.63, 9.48, 1.35], [1.68, 2.35, 6.35], [6.93, 9.31, 1.99], [9.22, 6.2, 2.09], [5.4, 3.61, 10.04], [2.87, 1.76, 10.63], [6.62, 2.94, 7.66]], "O": [[8.45, 8.22, 1.26], [7.96, 1.96, 1.28], [9.11, 9.01, 6.17], [7.01, 10.56, 0.22], [6.53, 8.1, 3.45], [2.53, 6.27, 0.17], [0.81, 0.6, 6.69], [2.47, 8.36, 2.51], [9.69, 7.51, 3.66], [8.88, 4.96, 0.55], [1.52, 8.81, 9.58], [7.21, 9.14, 8.51], [0.19, 10.6, 3.41], [1.34, 1.49, 9.49], [3.93, 1.9, 2.54], [3.66, 6.63, 8.45], [1.77, 6.54, 4.24], [4.82, 1.21, 10.45], [5.78, 5.65, 10.34], [7.42, 6.01, 8.14], [4.36, 6.28, 2.21], [3.05, 10.45, 4.34], [9.61, 7.83, 9.22], [1.57, 2.42, 4.33], [9.77, 6.15, 6.64], [2.18, 4.22, 7.34], [4.63, 8.8, 10.52], [2.64, 4.48, 2.81], [3.4, 3.67, 10.45], [10.12, 10.44, 0.81], [9.44, 2.49, 3.77], [7.19, 7.24, 5.92], [7.49, 3.59, 6.0], [5.23, 10.3, 2.24], [6.23, 1.03, 7.97], [5.05, 4.09, 8.13], [9.1, 0.48, 8.97], [6.37, 1.81, 3.59], [8.8, 0.79, 5.91], [7.52, 5.08, 3.15], [8.43, 10.22, 3.16], [0.17, 5.15, 2.25], [4.21, 9.9, 7.97], [10.49, 3.01, 7.08], [0.26, 7.45, 1.26], [7.31, 3.26, 9.44], [4.76, 4.38, 4.81], [3.71, 2.05, 5.95], [5.74, 3.43, 1.25], [0.62, 5.17, 9.5], [2.38, 0.16, 1.02], [0.27, 2.45, 1.45], [4.06, 7.53, 5.31], [5.98, 10.34, 5.42], [0.91, 8.7, 5.55]], "Zn": [[10.69, 4.17, 0.43], [7.6, 3.91, 1.58], [5.7, 8.42, 5.3], [8.05, 1.66, 10.06], [4.02, 3.88, 6.58], [5.49, 6.06, 8.38], [1.1, 10.5, 10.29], [7.85, 0.03, 7.42], [4.05, 4.28, 1.56], [0.59, 3.59, 3.21], [6.14, 6.36, 2.89], [9.26, 2.72, 5.66], [7.71, 5.21, 9.86], [3.14, 8.51, 8.73], [7.81, 5.43, 6.18], [0.07, 4.78, 7.62], [4.52, 6.91, 0.26], [6.54, 3.65, 4.24], [3.72, 5.88, 4.26], [4.63, 0.54, 6.7], [4.81, 0.39, 4.0]]}}, "density": {"method": "The volume that VASP's r²SCAN+rVV10 gave after the learned potential's quench.", "known_error": "It was 4% from the measured density (root mean square) in 45 oxide glasses and dense films.", "g_per_cm3": 5.88}, "thermal_conductivity": {"method": "Calculated by the harmonic theory of Allen and Feldman, in r²SCAN+rVV10 without spin, by our plane-wave PAW DFT code. That relaxed the cell's atoms again at its volume, to 0.003 eV/Å, and found its force constants by perturbation theory, at 500 eV and Γ. They were interpolated to 4×4×4 wavevectors, with the long-ranged forces of the Born charges. A mode's diffusivity sums its couplings to the others by the heat flux, and we gave that sum's delta function a Gaussian's standard deviation of 1.1 meV, which is four spacings of the lower half of the modes. The modes have Bose–Einstein statistics, and the structure is frozen at every temperature. Anharmonicity, the long free paths of sound waves, any electrons' heat and a film's interfaces are left out.", "known_error": "It usually reads low, and it failed its check on films. For about 55 bulk oxide glasses at room temperature, it gave a median 0.8 of the measured value, and 0.65 to 1.1 for eight in ten. About a quarter of those were measured as diffusivities, which we multiplied by our own heat capacities. For 19 oxide and nitride films the median was 0.8 too, but that range was 0.5 to 1.6, and it predicted the changes between one laboratory's films no better than assuming none. In–Zn and In–Ga–Zn oxides read 0.45 to 0.75, and no oxide of Hf or Zr could be checked. Other temperatures are nearly unchecked, and the cold values can be much lower still, as Si₃N₄'s was at 100 K.", "at_300_k_w_per_m_k": 0.75, "along_x_y_and_z_at_300_k_w_per_m_k": [0.735, 0.755, 0.758], "by_temperature_w_per_m_k": {"100 K": 0.397, "150 K": 0.535, "200 K": 0.633, "250 K": 0.702, "300 K": 0.75, "400 K": 0.807, "500 K": 0.839, "600 K": 0.857}}, "dielectric_response": {"method": "Perturbation theory in r²SCAN+rVV10 by our DFT code, on a shifted 2×2×2 mesh, with the ions' part from the harmonic modes at Γ. One soft mode can dominate that part in a cell.", "known_error": "These weren't themselves checked against measurements. In 356 oxide cells both constants were a median 2% above those of a method in VASP, whose static constant erred by about 25% against measured oxides. That one was 1.6 to 1.8 times too high for five of nine films with much La or Zr, and only 0.4 to 0.6 of the four highest measured constants, those of Nb₂O₅, SrTa₂O₆, LaLuO₃ and a bismuth borate.", "electronic_dielectric_constant": 3.74, "static_dielectric_constant": 14.1, "mean_born_charges_e": {"Hf": 4.58, "In": 3.12, "Mg": 2.02, "O": -2.12, "Zn": 2.04}}, "run_times": ["r²SCAN+rVV10 relaxation, perturbation theory with a field and Allen–Feldman sums in our DFT code (100 atoms): 720 s on 16 vCPUs (AMD EPYC)."]}